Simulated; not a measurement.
{"formula": "TiB2", "space_group": "P6/mmm", "property": "vacancy", "of": {"defect": "Ti vacancy", "charge": 0}, "method": {"name": "r²SCAN supercell, relaxed in a fixed cell", "program": "dft", "known_error": "In 25 pure metals the vacancy's energy was 0.3 eV from the measured one on average and up to 1.1 eV off; no alloy or metallic compound was checked, and of magnetic compounds only two oxides, whose O vacancies were 0.3 and 0.9 eV too high."}, "notes": ["It is in a supercell of 81 atoms that repeats every 9.6 Å.", "In the compound the chemical potential of Ti is at most its element's, and wherever it is lower, the vacancy costs less by as much."], "caution": "Some of these results are doubtful; see the notes after them.", "values": {"formation_energy_with_its_atom_put_in_its_element_eV": 5.43, "the_same_with_no_atom_moved_eV": 5.5, "element_as": "ω-Ti (space group P6/mmm, lower in r²SCAN than its usual form)", "change_of_net_moment_muB": 0.0}, "structure": {"cell": {"a": 3.025, "c": 3.222}, "sites": [["Ti", "1a", 0, 0, 0], ["B", "2d", "1/3", "2/3", 0.5]], "relaxed_in": "r²SCAN", "starting_structure": "a measured one from the Crystallography Open Database"}, "ground_state": {"method": "r²SCAN", "program": "dft", "energy_above_hull_meV_per_atom": 0, "magnetic_order": "none"}, "notes_on_the_results": {"notes": ["Relaxing moves the nearest atoms: 12 B by 0.02 Å inwards on average.", "The defect shifts the Fermi level of so small a cell, so the energy can lie 0.5 eV above a lone defect's.", "A learned potential (PET-OMat) gave DFT its first guess, and found no other low minimum by pushing the atoms around this vacancy."]}, "run_times": {"this_property": ["The learned potential PET-OMat, relaxations of a supercell with a vacancy (80 atoms, 1 defect position): 27 s on 16 vCPUs (AMD EPYC).", "r²SCAN relaxation in a fixed cell, 2 runs (3×3×3 k-mesh): 50 s (81 atoms, 4 steps) and 2.2 min (80 atoms, 3 steps) on 16 vCPUs.", "r²SCAN single point, 5 runs: from 11 s (3 atoms, 5,832 k-points) to 76 s (80 atoms, 6×6×6 k-mesh) on 16 vCPUs (Intel Xeon), summing to 3.7 min.", "r²SCAN single point (3 atoms, 729 k-points): 5 s on 4 vCPUs (Intel Xeon).", "Together these used 1.9 vCPU-hours.", "Its runs, timed or not, include those on the perfect crystal, but not any shared ones behind its element's energy."]}}